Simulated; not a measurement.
{"formula": "TiNbIn", "space_group": "P6_3/mmc", "property": "relaxed structure and formation energy", "method": {"name": "r²SCAN", "program": "dft", "known_error": "On alloys and other crystals with few anions or none in our tests, it missed measured formation enthalpies by 0.05 eV per atom and volumes by 1.5% on average. Its competing phases and elements may have used one too. Put on one zero, their energies agreed within 0.13 meV per atom in nine of ten, but about one magnetic run in fifty ended in another state."}, "notes": ["A learned potential took the relaxation's first steps, and DFT finished it. No distortion of lower symmetry was looked for, except any that an order of spins or orbitals brings, so the crystal may be unstable against one.", "The hull is built from a list of measured and predicted phases of these elements, in the same method. Most of those were relaxed by a learned potential and then loosely by DFT, which in a few left the potential's cell as it was.", "In our tests the cohesive energies of 22 transition metals missed by 0.4 eV per atom on average, and a compound carries its elements' errors in proportion.", "The states at the Fermi level are averaged over about 0.1 eV.", "The formation energy is relative to ω-Ti (lower in r²SCAN than its usual form), bcc Nb and tetragonal In.", "Our list of phases has no other structure of this formula, so none was compared."], "structure": {"cell": {"a": 4.772, "c": 5.611}, "sites": [["Ti", "2c", "1/3", "2/3", 0.25], ["Nb", "2a", 0, 0, 0], ["In", "2d", "1/3", "2/3", 0.75]], "relaxed_in": "r²SCAN", "before_relaxation": {"source": "a guess, made by putting other elements into another crystal's structure, and relaxing or resizing it with learned potentials", "space_group": "P6_3/mmc", "cell": {"a": 4.757, "c": 5.636}, "sites": [["Ti", "2c", "1/3", "2/3", 0.25], ["Nb", "2a", 0, 0, 0], ["In", "2d", "1/3", "2/3", 0.75]]}}, "values": {"formation_energy_eV_per_atom": -0.193, "energy_above_hull_meV_per_atom": 0, "cohesive_energy_eV_per_atom": 4.7, "band_gap_eV": 0.0, "states_at_fermi_level_per_eV_per_atom": 0.48, "unenhanced_sommerfeld_coefficient_mJ_per_K2_per_mol_of_atoms": 1.13, "density_g_per_cm3": 7.67, "volume_Å3_per_atom": 18.44, "magnetic_order": "none", "dimensions_of_bonding": 3, "is_polar": false, "nearest_neighbours_Å": {"Ti–In": 2.76, "Nb–Nb": 2.81}, "neighbours": {"Ti": "5 In (3 at 2.76 and 2 at 2.81 Å) and 6 Nb at 3.09 Å", "Nb": "2 Nb at 2.81 Å (180° apart), 6 Ti at 3.09 Å and 6 In at 3.09 Å", "In": "5 Ti (3 at 2.76 and 2 at 2.81 Å) and 6 Nb at 3.09 Å"}, "shortest_distances_of_other_pairs_Å": {"Ti–Ti": 3.93, "In–In": 3.93}, "lowest_mixture_of_other_formulas": [{"formula": "Ti3NbIn2", "space_group": "Cmmm", "share_of_atoms": 0.629, "formation_energy_eV_per_atom": -0.23, "structure_is_from": "Alexandria"}, {"formula": "Nb3In", "space_group": "P4/mmm", "share_of_atoms": 0.305, "formation_energy_eV_per_atom": -0.085, "structure_is_from": "Alexandria"}, {"formula": "Ti2In5", "space_group": "P4/mbm", "share_of_atoms": 0.067, "formation_energy_eV_per_atom": -0.251, "structure_is_from": "the Materials Project"}], "energy_above_that_mixture_meV_per_atom": -6}, "notes_on_the_results": {"notes": ["The relaxed crystal is itself among the listed phases, one built by analogy with a form of TiNbGa.", "No lower state came from starting with parallel or opposed spins."]}, "run_times": {"relaxation_and_ground_state": ["The learned potential PET-MAD, first guess at the structure, which DFT may not use (6 atoms): 8 s on 4 vCPUs (Intel Xeon).", "r²SCAN single point, 9 runs: from 6 s (6 atoms, 448 k-points, light settings) to 51 s (12 atoms, 256 k-points, spin-polarised, light settings) on 4 vCPUs (AMD EPYC), summing to 2.0 min.", "r²SCAN single point, 3 runs (12 atoms, spin-polarised, light settings): from 12 s (224 k-points) to 21 s (256 k-points) on 16 vCPUs (AMD EPYC), summing to 47 s.", "r²SCAN relaxation (6 atoms, 448 k-points, 4 steps): 12 s on 4 vCPUs (AMD EPYC).", "r²SCAN single point with band energies (6 atoms, 448 k-points, bands at 176 k-points): 23 s on 4 vCPUs (AMD EPYC).", "Together these used 24 vCPU-minutes."]}}